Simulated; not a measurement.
{"material": "amorphous As₂₉Si₂₂Ge₁₉Se₃₀", "nominal_atomic_percent": {"As": 29.0, "Ge": 19.0, "Se": 30.0, "Si": 22.0}, "how_its_cells_were_made": "A learned potential (a NEP) cooled 6 melts of about 99 atoms (starting temperature 1200 K) at 0.7 K/ps, under 0.3 GPa, and another, PET-MAD, annealed them. VASP, in r²SCAN+rVV10 without spin, then relaxed each glass's atoms and volume at 0 K. The melts were cooled under a load, which was chosen to bring six trial glasses near their measured densities. So fast a quench leaves more disorder than a real glass has, and the composition may really crystallise or unmix.", "cells": 6, "density": {"method": "The volume that VASP's r²SCAN+rVV10 gave after the learned potential's quench.", "known_error": "It was about 4% under the measured density in 32 chalcogenide glasses and films.", "g_per_cm3": 4.24}, "thermal_conductivity": {"method": "Calculated by the harmonic theory of Allen and Feldman, in r²SCAN+rVV10 without spin, by our plane-wave PAW DFT code. That relaxed each cell's atoms again at its volume, to 0.003 eV/Å, and found its force constants by perturbation theory, at 300 eV and Γ. They were interpolated to 4×4×4 wavevectors, with the long-ranged forces of the Born charges. Those forces are left out in cells 4, 5 and 6, where the filled and empty levels at that k-point, which may be a defect's, lie within 0.5 eV, and the levels there are smeared by 0.05 eV. A mode's diffusivity sums its couplings to the others by the heat flux, and we gave that sum's delta function a Gaussian's standard deviation of 0.51 to 0.55 meV, which is four spacings of the lower half of the modes. The modes have Bose–Einstein statistics, and the structure is frozen at every temperature. Anharmonicity, the long free paths of sound waves, any electrons' heat and a film's interfaces are left out.", "known_error": "It usually reads low, and it failed its check on changes. For about 35 chalcogenide glasses and films at room temperature, it gave a median of about 0.75 of the measured value, and 0.6 to 1.15 for eight in ten. Most bulk selenides read about 0.7, as did Ge₂Sb₂Te₅, the best-measured film, while one laboratory's films and two Te-rich glasses mostly read high. It followed the changes among bulk Ge–Ga–Se glasses, but among like tellurides it did worse than assuming none. Other temperatures are unchecked, and many such glasses soften or crystallise below 600 K.", "numerical_tests": "In tests on about ten chalcogenide cells, another k-point moved the value at 300 K by up to 4%, and the recommended 500 eV by about 1% at most. Leaving out the Born charges' forces lowered it by 2 to 6%. VASP's force constants, with our own sum, gave 7% more in one cell. Twice the atoms moved GeSe₂'s by −1 ± 3%.", "cautions": ["Some of these results are doubtful; see the notes after them."], "at_300_k_w_per_m_k": 0.205, "its_standard_error_over_the_cells": 0.004, "by_cell_at_300_k_w_per_m_k": {"1": 0.195, "2": 0.204, "3": 0.226, "4": 0.208, "5": 0.197, "6": 0.204}, "thermal_diffusivity_at_300_k_mm2_per_s": 0.139, "by_temperature_w_per_m_k": {"100 K": 0.179, "150 K": 0.193, "200 K": 0.2, "250 K": 0.203, "300 K": 0.205, "400 K": 0.208, "500 K": 0.209, "600 K": 0.209}, "notes_on_the_results": {"cautions": ["In cell 1, some interpolated modes away from Γ are imaginary, and are left out."]}}, "minimum_thermal_conductivity": {"method": "Cahill and Pohl's formula, for comparison, with the speeds of sound from Voigt's averages of VASP's r²SCAN+rVV10 elastic constants. For those a learned potential proposed how the ions follow a strain.", "known_error": "It reads high. For about 35 chalcogenides, the value at 300 K was a median 1.3 times the measured one, and 1.1 to 2.1 for eight in ten. Such cells' Young's moduli average about 14% under the measured ones, so the speeds are probably a little low.", "longitudinal_and_transverse_speeds_km_per_s": [3.33, 1.94], "at_300_k_w_per_m_k": 0.45, "at_high_temperature_w_per_m_k": 0.46}, "thermodynamics": {"method": "Our harmonic sums over the same r²SCAN+rVV10 modes of our DFT code, at constant volume.", "known_error": "They weren't checked against measurements. They leave out anharmonicity, expansion, the glass transition and the configurational entropy.", "heat_capacity_j_per_g_k": {"100 K": 0.225, "150 K": 0.283, "200 K": 0.317, "250 K": 0.336, "300 K": 0.348, "400 K": 0.362, "500 K": 0.369, "600 K": 0.372}, "vibrational_entropy_at_300_k_j_per_k_and_mole_of_atoms": 34.2, "zero_point_energy_mev_per_atom": 35.5}, "vibrations": {"method": "Our sums over the same harmonic r²SCAN+rVV10 modes and Allen–Feldman diffusivities of our DFT code, with the cells pooled. A participation ratio is 1 where all atoms share a mode's energy equally.", "known_error": "They weren't checked against measurements. In four cells of various glasses, VASP's wavenumbers agreed within about 5 cm⁻¹ (root mean square). So small a cell describes the lowest band poorly, and overstates a localised mode's participation ratio.", "columns": ["per cent of the modes", "their mean diffusivity in mm²/s", "per cent of the conductivity at 300 K", "their mean participation ratio at Γ", "per cent of the infrared intensity at Γ, by the Born charges of cells 1, 2 and 3"], "by_wavenumber_per_cm": {"0 to 50": [7.8, 0.469, 28.8, 0.36, 2.0], "50 to 100": [21.7, 0.243, 41.1, 0.43, 5.8], "100 to 150": [18.6, 0.139, 19.7, 0.4, 6.2], "150 to 200": [11.2, 0.057, 4.8, 0.23, 9.2], "200 to 250": [13.6, 0.028, 2.7, 0.15, 10.8], "250 to 300": [6.4, 0.014, 0.6, 0.08, 7.7], "300 to 350": [3.5, 0.01, 0.2, 0.04, 9.2], "350 to 400": [8.7, 0.023, 1.2, 0.07, 27.8], "400 to 450": [6.5, 0.023, 0.8, 0.06, 15.5], "450 to 500": [1.9, 0.007, 0.1, 0.03, 5.4], "500 to 550": [0.2, 0.0, 0.0, 0.03, 0.4]}}, "dielectric_response": {"method": "Perturbation theory in r²SCAN+rVV10 by our DFT code, on one shifted k-point, with the ions' part from the harmonic modes at Γ. One soft mode can dominate that part in a cell, so these are medians over cells 1, 2 and 3.", "known_error": "These weren't checked against measurements, and defect levels in a quenched cell's gap can inflate them. In 99 chalcogenide cells the electronic constant was a median 6% above that of a method in VASP, and the static one 9%. In cells 1, 2 and 3, the program warned that the k-points may be too few for this response.", "electronic_dielectric_constant": 11.0, "static_dielectric_constant": 17.1, "mean_born_charges_e": {"As": -0.52, "Ge": 1.53, "Se": -1.68, "Si": 1.79}}, "run_times": ["r²SCAN+rVV10 relaxation, perturbation theory with a field and Allen–Feldman sums in our DFT code, 3 runs (96 to 102 atoms): 768 to 850 s each on 16 vCPUs (AMD EPYC).", "r²SCAN+rVV10 relaxation, perturbation theory and Allen–Feldman sums in our DFT code, 3 runs (98 to 102 atoms): 606 to 1,014 s each on 16 vCPUs (AMD EPYC, Intel Xeon)."]}